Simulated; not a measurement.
{"title": "Selective deposition: MoCl₅ [molybdenum pentachloride] on a layer of the inhibitor Hacac [acetylacetone (enol)] on bare Pt(111)", "layer": {"each_molecule_binds_by": "Hacac → C₅H₇O₂* + ½ H₂", "molecules_in_the_full_cell": 4, "molecules_per_nm2": 2.4, "note": "The layer is taken as given here, whether or not it would form and last at a process's temperature."}, "notation": "A star marks what is bound to the surface, and an inhibitor's group is written as its formula in square brackets.", "series": [{"series": "Selective deposition: MoCl₅ [molybdenum pentachloride] on a layer of Hacac [acetylacetone (enol)] on each surface", "what_changes": "the surface"}, {"series": "Selective deposition: each precursor on a layer of Hacac [acetylacetone (enol)] on bare Pt(111)", "what_changes": "the precursor"}, {"series": "Selective deposition: MoCl₅ [molybdenum pentachloride] on a layer of each inhibitor on bare Pt(111)", "what_changes": "the inhibitor"}], "method": {"slab": "The slab was cut from the bulk crystal, with 4 atomic layers. The lowest 2 are held at the bulk's places. Its pattern was then repeated in a wider cell. Learned potentials proposed the layer's packing. For this record DFT relaxed all but the 50 held atoms of the slab's 156 (Pt₁₀₀C₂₀H₂₈O₈), in a periodic cell of 13.88 by 13.88 Å at 120° (1.67 nm²) that is 27.5 Å high. Those atoms and that height are the full layer's.", "dft": "Plane-wave PAW DFT, with a cutoff of 570 eV (around which the plane waves fade out), a 2×2 mesh of k-points shifted from Γ by 0.5 and 0.5 of a step, Gaussian smearing of 0.2 eV and a dipole correction. Each gas is one molecule in a box, at the same cutoff. Structures were converged on r²SCAN+rVV10's own forces, to 0.05 eV/Å, or at worst 0.1, unless a doubt says otherwise, by our optimiser, in which a learned potential only chooses the next point. Each energy is then a single point with a search for lower electronic states, magnetic ones included. The values in optB88-vdW and rev-vdW-DF2 are such single points on r²SCAN+rVV10's structures, and not those methods' own minima or saddles.", "search": "The structures were proposed by the potential PET-MAD (PET-MAD-S 1.6, learned from r²SCAN without spin), with D3(BJ) added. For binding, the whole precursor was dropped on the layer from up to 32 starts, and the lowest were briefly annealed with the layer. A reaction's own start counts as bound too, unless the potential's way in to it has a hump that would hinder it. A lower start behind such a hump is noted, or listed as a reaction if it binds by over 1.8 eV. Each search's energies count from the lowest, in DFT, of a few forms of the layer alone, among them any lower one that it had itself made. These reactions were searched, unless a note says otherwise: the sort that is fastest on the clean face and up to two others, at the roomiest places that the layer leaves, and the likeliest of a few sorts of attack on the inhibitor. For each, the precursor was lowered into the layer from up to 32 starts, held with its bonds half made, and annealed. The lowest structures were climbed to saddles, or scanned along those bonds. Where the top was low, the precursor was also drawn back out by stages, to look for a higher point on its way in. DFT then converged the best path's top and its products, but didn't follow the path between them. A saddle has a negative curvature in DFT along the reacting bonds, and may have soft unstable motions besides. Where none was reached, the top is a structure that springs held, without the springs' energy, which can lie above or below the true saddle. Where the way in has a top too, the values are for the one whose free energy at 500 K is estimated to be higher, and each rate takes whichever is higher by its own method and temperature. A second learned potential also annealed some of the best structures, and its structure is used where DFT found that clearly lower. A lower pose or path, or another reaction altogether, may exist.", "states": "All of these are r²SCAN+rVV10's, unless a key names another method. An atom's number is its place in the cell, and a bonded neighbour is any atom within about 1.3 times the sum of the covalent radii, which at a saddle can be a mere contact. Energies count from the surface before the step, with any arriving gas far away. Atoms' moments are Hirshfeld's. The dipole is the whole cell's, and is positive where its positive end is on top. The room above a site is the mean distance to the inhibitors' nearest heavy atom from points 1.5, 3 and 4.5 Å above it, each counted up to 6 Å. Positions are those of the precursor and the atoms that hold it, with the vacuum along +z.", "rates": "Rates are by transition-state theory, from each named method's energies on r²SCAN+rVV10's structures, with a value for each temperature. The spread is the range of the methods' logarithms. rev-vdW-DF2 and optB88-vdW are close kin, so their agreement shows little. Gases are ideal, with their translation, rigid rotation, symmetry number and spin. Vibrations from the clean face are r²SCAN+rVV10's harmonic ones for the same sort of state without the inhibitor, so they leave out any entropy that crowding takes. Estimated vibrations come from a rule of ours, which turns a gas's rigid motions into soft vibrations and is fitted to calculated ones, so their prefactors are only typical ones. On 919 calculated states, most of them outside that fit, it misses the free energy's thermal part by 12% on average (about 13-fold in a rate at 280 °C), and by far more with bulky ligands, so it's shifted to match a like calculated state where there is one. Every site is taken to cover 0.2 nm², to match the calculated one, to ignore its neighbours and to trap each molecule that strikes it while it's empty. Desorption follows from that by detailed balance. “At once” marks a constant over kT/h, about 10¹³ s⁻¹, where this theory fails and no spread is given. A reaction's rate is how fast an unreacted site is converted for good, if that were its only reaction. A product can fall back until its by-product leaves, or until a further step uses it up, which is assumed to take a second. Only the time that a site spends unreacted is counted, so a rate can exceed that step's. The rate includes the wait for a molecule, so it can't exceed the collisions, and methods that all reach that limit may still differ on the barrier. Tunnelling, other conformers and a weakly bound molecule's free gliding are left out, so the spread isn't the whole error. These are single steps on an ideal face, and not rates of growth."}, "known_errors": ["This method's transition states missed our check against measurements: r²SCAN+rVV10 put 18 of 19, mostly of small molecules on silicon and metals, lower against the gas than experiments do, and was off by 0.38 eV on average (76% of their mean size, or 3.7 decades in a rate at 250 °C), and rev-vdW-DF2 by 0.30 eV (59%). A second check judged r²SCAN+rVV10's mean errors by pass marks that we fixed beforehand. Its measurements are mostly of small molecules, and its desorptions mostly of weakly bound ones, near 200 K. The 55 free-energy barriers to desorption from metals were 22% off, mostly too high, which passes, but is no better than guessing one value for all (rev-vdW-DF2 was 30% off, mostly too low, and misses). Without Au and Ag r²SCAN+rVV10's error is 32%, which would miss. The 31 on bare oxides and graphite were 18% off, which passes (rev-vdW-DF2 was 29% off, and misses). The 20 prefactors of desorption were 1.5 decades off, mostly too high, which only just passes, but is no better than guessing one value for all. The 16 free-energy barriers to a first reaction on metals were 26% off, mostly too low, which misses (rev-vdW-DF2 was 26% off, mostly too low, and misses). The 14 free-energy barriers to a layer's decomposition on metals were 51% off, mostly too high, which misses, and is no better than guessing one value for all (rev-vdW-DF2 was 50% off, and misses). The worst was four times too high, in a perfect layer that left its fragments no free site, and 3 more layers gave no value. The 10 chances that a precursor reacts at a collision were 4.2 decades off, too high in 8, which misses, and is no better than guessing one value for all (rev-vdW-DF2 was 4.0 decades off, too high in 8, and misses). About half of those references are our estimates from the dose that saturates a face, whereas the calculation is for its best site. The 12 chances that H₂ or CH₄ reacts at a collision with a metal were 1.6 decades off, too high in 12, which passes (rev-vdW-DF2 was 1.0 decades off, too high in 10, and passes). The 43 full layers' densities were 27% off, which misses. On metals the outcome was right for 42 of 43 molecules that react on heating, and 18 of 27 that leave whole, which misses. Another 5 of its slowest cases hadn't ended. No rate was checked for a precursor of Mo, Ru or Hf, on a native oxide, or for any precursor on a layer.", "The layer is one packing in a small periodic cell, on an ideal slab, and a missing molecule repeats in every cell. A real layer has a range of gaps, and boundaries and dirt, and can spread aside to make room. A co-reactant can also change it, as by hydrolysing a silane's remaining ligands. So these numbers don't say whether a real film grows. No barrier in a layer has been checked against a measurement.", "Forty cases on layers were searched again, from another seed and with twice the effort. In r²SCAN+rVV10, 76 bound states moved by 0.06 eV on average (5% of the binding), and three were lower by 0.2 to 0.9 eV. 126 reactions' tops moved by 0.15 eV (13% of their mean distance from the gas's level): 12 were lower by 0.2 to 1.3 eV, and 14 higher by 0.2 to 1.0. So the fastest rate at 250 °C moved over a hundredfold on 17 of 75 faces. Both searches share their potentials and their rules for sites, and can miss the same path.", "Outside the rates, energies are electronic ones, extrapolated to no smearing, with no zero-point, thermal or entropy terms and no spin–orbit coupling. They hold for this slab and coverage, and the slab's size wasn't varied for this case.", "These are calculated steps on ideal slabs, and no forecast of whether or where a film grows, even where the methods agree. A rule that we built on such steps called 22 of 50 published cases of selective deposition rightly (44%), where always saying “no selectivity” gets 25."], "on_the_full_layer": {"the_layer_alone": {"room_above_the_roomiest_site_Å": 2.9, "work_function_eV": 4.16, "dipole_e_Å": 1.54}, "binding": {"value": {"quantity": "adsorption energy of the whole precursor, which is negative where it binds", "eV": {"r²SCAN+rVV10": -1.18, "optB88-vdW": -0.91, "rev-vdW-DF2": -0.68}, "agreement": "The slab's 3 methods with dispersion agree on the sign, and span 0.50 eV, or 42% of r²SCAN+rVV10's value."}, "held_by": "bonding of its Mo to an inhibitor's O, bonding of its Cl to the face's Pt and hydrogen bonding of its Cl to an inhibitor's H", "shortest_distances_Å": {"its Cl to an inhibitor's H": 2.49, "its Cl to the face's Pt": 2.56, "its Mo to an inhibitor's O": 2.11}, "height_of_its_Mo_above_the_undisturbed_layer's_highest_heavy_atom_Å": 1.5, "bader_charge_of_the_bound_molecule_e": -0.67}, "reactions": [{"sort": "scission of its Mo–Cl bond", "equation": "MoCl₅ → MoCl₄* + Cl*", "outcome": "DFT converged a saddle.", "doubts": ["Some of these results are doubtful; see the notes after them."], "values": [{"quantity": "energy of the saddle, from the layer and the gas apart", "eV": {"r²SCAN+rVV10": 0.7, "optB88-vdW": 0.97, "rev-vdW-DF2": 1.33}, "agreement": "The slab's 3 methods with dispersion agree on the sign, and span 0.63 eV, or 90% of r²SCAN+rVV10's value."}, {"quantity": "barrier, from the bound precursor to the saddle", "eV": {"r²SCAN+rVV10": 1.88, "optB88-vdW": 1.87, "rev-vdW-DF2": 2.0}, "agreement": "The slab's 3 methods with dispersion span 0.13 eV, or 7% of r²SCAN+rVV10's value."}, {"quantity": "that top less the same reaction's on the clean face, each from its own reactants apart, in its own cell and at its own best site, which needn't be the same one", "eV": {"r²SCAN+rVV10": 3.8, "optB88-vdW": 3.31, "rev-vdW-DF2": 3.68}, "agreement": "The slab's 3 methods with dispersion agree on the sign, and span 0.49 eV, or 13% of r²SCAN+rVV10's value."}, {"quantity": "reaction energy with all the products on the surface, from the layer and the gas apart", "eV": {"r²SCAN+rVV10": 0.15, "optB88-vdW": 0.44, "rev-vdW-DF2": 0.73}, "agreement": "The slab's 3 methods with dispersion agree on the sign, and span 0.58 eV, or 387% of r²SCAN+rVV10's value."}], "states": [{"state": "the reaction's top", "energy_eV": 0.7, "lengths_Å": {"Mo157–Cl158": 2.31, "Mo157–Pt93": 3.34, "Cl158–Pt96": 2.92}, "height_of_its_Mo_above_the_undisturbed_layer's_highest_heavy_atom_Å": 0.9, "bonded_neighbours_Å": {"Pt93": "O135 2.23, Cl162 2.39, Pt96 2.54, Pt89 2.61, Pt88 2.62", "Pt96": "9 Pt at 2.54 to 2.91", "Mo157": "Cl159 2.27, Cl160 2.28, Cl158 2.31, Cl161 2.37, Cl162 2.44", "Cl158": "Mo157 2.31"}, "bader_charges_e": {"Pt93": 0.24, "Pt96": 0.02, "Mo157": 1.81, "Cl158": -0.5}, "moments_muB": {"cell": 1.0, "Pt93": -0.04, "Pt96": -0.03, "Mo157": 1.66, "Cl158": 0.04}, "work_function_eV": 4.91, "dipole_e_Å": 0.85}, {"state": "the products on the surface", "energy_eV": 0.15, "lengths_Å": {"Mo157–Cl158": 3.7, "Mo157–Pt93": 2.32, "Cl158–Pt96": 2.34}, "height_of_its_Mo_above_the_undisturbed_layer's_highest_heavy_atom_Å": 0.6, "bonded_neighbours_Å": {"Pt93": "O135 2.16, Mo157 2.32, Pt96 2.56, Pt89 2.66, Pt88 2.78", "Pt96": "Cl158 2.34, 9 Pt at 2.56 to 3.07", "Mo157": "Cl160 2.30, Cl162 2.33, Cl159 2.33, Cl161 2.42, Pt93 2.32", "Cl158": "Pt96 2.34, Pt97 2.35"}, "bader_charges_e": {"Pt93": -0.02, "Pt96": 0.11, "Mo157": 1.75, "Cl158": -0.34}, "moments_muB": {"cell": 0.97, "Pt93": -0.06, "Pt96": -0.01, "Mo157": 1.02, "Cl158": 0.0}, "work_function_eV": 4.99, "dipole_e_Å": 0.78}], "notes_on_the_results": {"doubts": ["Its saddle wasn't followed down to the reactants and the products.", "The search moved inhibitors by up to 2.2 Å across the face, and the energies include that. No barrier to those moves was calculated, so the layer may block more than this shows.", "The search drew one of the face's own Pt atoms 2.0 Å up, and the energies include that. No barrier to that was calculated.", "The search drew one of the face's own Pt atoms 2.2 Å up in the products, and the energies include that. No barrier to that was calculated."]}}, {"sort": "an attack at the inhibitor's own O–H", "equation": "[C₅H₆O₂]H* + MoCl₅ → [C₅H₆O₂]MoCl₄* + HCl", "outcome": "DFT converged a saddle, which in the learned potential leads from the whole precursor to the products. On the way in between the inhibitors, the potential found no hump that lay above both its own top of the reaction and a level 1.1 eV under the gas.", "values": [{"quantity": "energy of the saddle, from the layer and the gas apart", "eV": {"r²SCAN+rVV10": -0.34, "optB88-vdW": -0.11, "rev-vdW-DF2": 0.14}, "agreement": "The slab's 3 methods with dispersion disagree on the sign, and span 0.48 eV, or 141% of r²SCAN+rVV10's value."}, {"quantity": "barrier, from the bound precursor to the saddle", "eV": {"r²SCAN+rVV10": 0.83, "optB88-vdW": 0.79, "rev-vdW-DF2": 0.81}, "agreement": "The slab's 3 methods with dispersion span 0.04 eV, or 5% of r²SCAN+rVV10's value."}, {"quantity": "reaction energy with all the products on the surface, from the layer and the gas apart", "eV": {"r²SCAN+rVV10": -0.7, "optB88-vdW": -0.55, "rev-vdW-DF2": -0.28}, "agreement": "The slab's 3 methods with dispersion agree on the sign, and span 0.42 eV, or 60% of r²SCAN+rVV10's value."}, {"quantity": "reaction energy with its last product in the gas, from the layer and the gas apart", "eV": {"r²SCAN+rVV10": -0.23, "optB88-vdW": -0.08, "rev-vdW-DF2": 0.14}, "agreement": "The slab's 3 methods with dispersion disagree on the sign, and span 0.37 eV, or 161% of r²SCAN+rVV10's value."}], "states": [{"state": "the reaction's top", "energy_eV": -0.34, "lengths_Å": {"H142–Cl158": 1.36, "Mo157–O131": 2.5, "O131–H142": 1.64, "Mo157–Cl158": 2.69}, "height_of_its_Mo_above_the_undisturbed_layer's_highest_heavy_atom_Å": 2.4, "bonded_neighbours_Å": {"O131": "C130 1.27, Mo157 2.50", "H142": "Cl158 1.36", "Mo157": "Cl162 2.24, Cl160 2.29, Cl161 2.30, Cl159 2.34, Cl158 2.69, O131 2.50", "Cl158": "H142 1.36, Mo157 2.69"}, "bader_charges_e": {"O131": -1.23, "H142": 0.43, "Mo157": 1.91, "Cl158": -0.42}, "moments_muB": {"cell": 1.96, "O131": 0.01, "H142": 0.01, "Mo157": 1.6, "Cl158": 0.02}, "work_function_eV": 5.37, "dipole_e_Å": 0.43}, {"state": "the products on the surface", "energy_eV": -0.7, "lengths_Å": {"H142–Cl158": 1.34, "Mo157–O131": 2.2, "O131–H142": 3.59, "Mo157–Cl158": 4.15}, "height_of_its_Mo_above_the_undisturbed_layer's_highest_heavy_atom_Å": 2.3, "bonded_neighbours_Å": {"O131": "C130 1.25, Mo157 2.20", "H142": "Cl158 1.34", "Mo157": "O131 2.20, Cl160 2.25, Cl161 2.26, Cl159 2.27, Cl162 2.27", "Cl158": "H142 1.34"}, "bader_charges_e": {"O131": -1.23, "H142": 0.41, "Mo157": 1.95, "Cl158": -0.46}, "moments_muB": {"cell": 1.91, "O131": 0.04, "H142": 0.0, "Mo157": 1.51, "Cl158": 0.0}, "work_function_eV": 5.68, "dipole_e_Å": 0.14}, {"state": "the surface without what leaves", "energy_eV": -0.23, "lengths_Å": {"Mo157–O131": 2.19}, "height_of_its_Mo_above_the_undisturbed_layer's_highest_heavy_atom_Å": 2.2, "bonded_neighbours_Å": {"O131": "C130 1.25, Mo157 2.19", "Mo157": "O131 2.19, Cl160 2.26, Cl161 2.26, Cl159 2.27, Cl162 2.28"}, "bader_charges_e": {"O131": -1.23, "Mo157": 1.95}, "moments_muB": {"cell": 1.94, "O131": 0.05, "Mo157": 1.54}, "work_function_eV": 5.49, "dipole_e_Å": 0.32}], "positions_Å": {"the reaction's top": "C130 6.81 5.45 15.43; O131 7.66 5.95 16.23; H142 8.77 5.06 17.04; Mo157 7.16 6.28 18.66; Cl158 9.23 4.62 18.24; Cl159 5.80 4.45 18.11; Cl160 8.79 7.85 18.35; Cl161 5.41 7.77 18.53; Cl162 7.17 6.06 20.88"}}], "rates": {"celsius": [250, 400, 550], "gas_pressure_Pa": 10, "log10_collisions_with_a_site_per_second": [4.1, 4.1, 4.0], "the_whole_molecule": {"vibrations": "estimated", "entropy_of_adsorption_J_per_mol_K_at_400_C_and_1_bar": -197, "desorption": {"log10_prefactor_per_second_at_400_C": 18.2, "arrhenius_activation_energy_eV_at_400_C": {"r²SCAN+rVV10": 1.1, "optB88-vdW": 0.82}, "log10_rate_constant_per_second": {"r²SCAN+rVV10": [7.6, 10.0, 11.4], "rev-vdW-DF2": [12.4, "at once", "at once"], "optB88-vdW": [10.2, 12.0, 13.1], "spread": [4.8, null, null]}}, "log10_share_of_sites_taken_if_it_did_not_react": {"r²SCAN+rVV10": [-3.4, -5.9, -7.4], "rev-vdW-DF2": [-8.3, -9.6, -10.5], "optB88-vdW": [-6.1, -7.9, -9.1], "spread": [4.9, 3.7, 3.1]}}, "reactions": [{"equation": "MoCl₅ → MoCl₄* + Cl*", "note": "By r²SCAN+rVV10 at 250 °C its product mostly falls back, so its rate rests on the assumed further step, and would be higher if that is quicker.", "vibrations": "from the clean face and estimated", "over_its_transition_state_from_the_bound_molecule": {"log10_prefactor_per_second_at_400_C": 13.2, "log10_rate_constant_per_second": {"r²SCAN+rVV10": [-5.4, -1.3, 1.4], "rev-vdW-DF2": [-6.7, -2.2, 0.6], "optB88-vdW": [-5.4, -1.2, 1.4], "spread": [1.3, 1.0, 0.8]}}, "log10_rate_per_site_per_second_if_it_were_the_only_reaction": {"r²SCAN+rVV10": [-16.1, -15.5, -15.2], "rev-vdW-DF2": [-21.6, -19.9, -18.7], "optB88-vdW": [-18.9, -17.7, -17.0], "spread": [5.5, 4.4, 3.5]}}, {"equation": "[C₅H₆O₂]H* + MoCl₅ → [C₅H₆O₂]MoCl₄* + HCl, where the inhibitor's group is in square brackets", "vibrations": "estimated", "over_its_transition_state_from_the_bound_molecule": {"log10_prefactor_per_second_at_400_C": 13.2, "arrhenius_activation_energy_eV_at_400_C": {"r²SCAN+rVV10": 0.84, "rev-vdW-DF2": 0.82, "optB88-vdW": 0.8}, "log10_rate_constant_per_second": {"r²SCAN+rVV10": [5.1, 6.9, 8.1], "rev-vdW-DF2": [5.3, 7.1, 8.2], "optB88-vdW": [5.6, 7.3, 8.3], "spread": [0.5, 0.4, 0.2]}}, "log10_reverse_rate_constant_per_second": {"r²SCAN+rVV10": [9.4, 10.2, 10.8], "rev-vdW-DF2": [8.7, 9.7, 10.3], "optB88-vdW": [8.6, 9.6, 10.2], "spread": [0.8, 0.6, 0.6]}, "desorption_of_its_by_product": {"log10_prefactor_per_second_at_400_C": 15.6, "arrhenius_activation_energy_eV_at_400_C": {"r²SCAN+rVV10": 0.37, "rev-vdW-DF2": 0.32, "optB88-vdW": 0.38}, "log10_rate_constant_per_second": {"r²SCAN+rVV10": [12.0, 12.8, "at once"], "rev-vdW-DF2": [12.4, 13.1, "at once"], "optB88-vdW": [11.9, 12.7, "at once"], "spread": [0.5, 0.4, null]}}, "log10_chance_that_a_colliding_molecule_reacts_before_it_leaves": {"r²SCAN+rVV10": [-2.4, -3.0, -3.4], "rev-vdW-DF2": [-7.1, -6.6, -6.3], "optB88-vdW": [-4.7, -4.7, -4.8], "spread": [4.7, 3.6, 2.9]}, "log10_rate_per_site_per_second_if_it_were_the_only_reaction": {"r²SCAN+rVV10": [1.7, 1.1, 0.7], "rev-vdW-DF2": [-2.9, -2.5, -2.3], "optB88-vdW": [-0.5, -0.7, -0.7], "spread": [4.6, 3.6, 3.0]}}]}}, "on_the_layer_with_one_molecule_missing": {"the_layer_alone": {"room_above_the_roomiest_site_Å": 4.9, "work_function_eV": 4.36, "dipole_e_Å": 1.35}, "binding": {"value": {"quantity": "adsorption energy of the whole precursor, which is negative where it binds", "eV": {"r²SCAN+rVV10": -3.17, "optB88-vdW": -2.37, "rev-vdW-DF2": -2.33}, "agreement": "The slab's 3 methods with dispersion agree on the sign, and span 0.84 eV, or 26% of r²SCAN+rVV10's value."}, "held_by": "bonding of its Mo to the face's Pt and bonding of its Cl to the face's Pt", "shortest_distances_Å": {"its Cl to the face's Pt": 2.41, "its Mo to the face's Pt": 2.51}, "height_of_its_Mo_above_the_undisturbed_layer's_highest_heavy_atom_Å": -1.0, "bader_charge_of_the_bound_molecule_e": -0.7, "notes": ["In optB88-vdW the atoms' moments differ much from r²SCAN+rVV10's in the bound precursor.", "In rev-vdW-DF2 the atoms' moments differ much from r²SCAN+rVV10's in the bound precursor."]}, "reactions": [{"sort": "scission of its Mo–Cl bond", "equation": "MoCl₅ → MoCl₄* + Cl*", "outcome": "DFT converged a saddle, which in the learned potential leads from the whole precursor to the products. On the way in between the inhibitors, the potential found no hump that lay above both its own top of the reaction and a level 1.1 eV under the gas.", "values": [{"quantity": "energy of the saddle, from the layer and the gas apart", "eV": {"r²SCAN+rVV10": -2.84, "optB88-vdW": -2.09, "rev-vdW-DF2": -2.03}, "agreement": "The slab's 3 methods with dispersion agree on the sign, and span 0.81 eV, or 29% of r²SCAN+rVV10's value."}, {"quantity": "barrier, from the bound precursor to the saddle", "eV": {"r²SCAN+rVV10": 0.34, "optB88-vdW": 0.28, "rev-vdW-DF2": 0.3}, "agreement": "The slab's 3 methods with dispersion span 0.06 eV, or 18% of r²SCAN+rVV10's value."}, {"quantity": "that top less the same reaction's on the clean face, each from its own reactants apart, in its own cell and at its own best site, which needn't be the same one", "eV": {"r²SCAN+rVV10": 0.27, "optB88-vdW": 0.25, "rev-vdW-DF2": 0.33}, "agreement": "The slab's 3 methods with dispersion agree on the sign, and span 0.08 eV, or 30% of r²SCAN+rVV10's value."}, {"quantity": "reaction energy with all the products on the surface, from the layer and the gas apart", "eV": {"r²SCAN+rVV10": -3.11, "optB88-vdW": -2.33, "rev-vdW-DF2": -2.28}, "agreement": "The slab's 3 methods with dispersion agree on the sign, and span 0.83 eV, or 27% of r²SCAN+rVV10's value."}], "states": [{"state": "the reaction's top", "energy_eV": -2.84, "lengths_Å": {"Mo143–Cl144": 3.21, "Mo143–Pt84": 2.54, "Cl144–Pt81": 2.48}, "height_of_its_Mo_above_the_undisturbed_layer's_highest_heavy_atom_Å": -0.9, "bonded_neighbours_Å": {"Pt81": "Cl144 2.48, 9 Pt at 2.69 to 2.95", "Pt84": "Mo143 2.54, 9 Pt at 2.72 to 2.95", "Mo143": "Cl146 2.30, Cl145 2.30, Cl147 2.42, Cl148 2.46, Pt84 2.54, Pt83 3.09", "Cl144": "Pt85 2.42, Pt81 2.48"}, "bader_charges_e": {"Pt81": 0.07, "Pt84": -0.21, "Mo143": 1.7, "Cl144": -0.38}, "moments_muB": {"cell": 0.47, "Pt81": -0.01, "Pt84": -0.01, "Mo143": 1.66, "Cl144": 0.0}, "work_function_eV": 4.89, "dipole_e_Å": 0.87}, {"state": "the products on the surface", "energy_eV": -3.11, "lengths_Å": {"Mo143–Cl144": 4.7, "Mo143–Pt84": 2.49, "Cl144–Pt81": 2.4}, "height_of_its_Mo_above_the_undisturbed_layer's_highest_heavy_atom_Å": -1.0, "bonded_neighbours_Å": {"Pt81": "Cl144 2.40, 9 Pt at 2.63 to 2.96", "Pt84": "Mo143 2.49, 9 Pt at 2.72 to 2.87", "Mo143": "Cl145 2.29, Cl146 2.32, Cl147 2.44, Cl148 2.44, Pt84 2.49, Pt83 2.99", "Cl144": "Pt81 2.40, Pt98 2.49, Pt95 2.50"}, "bader_charges_e": {"Pt81": 0.08, "Pt84": -0.22, "Mo143": 1.69, "Cl144": -0.33}, "moments_muB": {"cell": 1.19, "Pt81": -0.01, "Pt84": 0.01, "Mo143": 1.62, "Cl144": 0.0}, "work_function_eV": 4.81, "dipole_e_Å": 0.95}], "positions_Å": {"the reaction's top": "Pt80 4.15 4.01 12.87; Pt81 5.50 6.50 12.77; Pt83 5.58 1.60 12.92; Pt84 6.96 3.94 12.84; Pt85 8.36 6.48 12.78; Pt88 8.39 1.56 12.85; Mo143 6.60 3.32 15.28; Cl144 6.97 6.46 14.76; Cl145 7.52 4.37 17.11; Cl146 5.66 1.58 16.46; Cl147 4.40 4.32 15.25; Cl148 8.68 2.02 15.19"}}], "not_searched": ["No further reaction was searched, since in the learned potential the precursor reacts freely with the face itself."], "rates": {"celsius": [250, 400, 550], "gas_pressure_Pa": 10, "log10_collisions_with_a_site_per_second": [4.1, 4.1, 4.0], "the_whole_molecule": {"vibrations": "estimated", "entropy_of_adsorption_J_per_mol_K_at_400_C_and_1_bar": -197, "desorption": {"log10_prefactor_per_second_at_400_C": 18.2, "arrhenius_activation_energy_eV_at_400_C": {"r²SCAN+rVV10": 3.09, "rev-vdW-DF2": 2.25, "optB88-vdW": 2.29}, "log10_rate_constant_per_second": {"r²SCAN+rVV10": [-11.6, -5.0, -0.8], "rev-vdW-DF2": [-3.5, 1.3, 4.4], "optB88-vdW": [-3.9, 1.0, 4.1], "spread": [8.1, 6.3, 5.2]}}, "log10_share_of_sites_taken_if_it_did_not_react": {"r²SCAN+rVV10": [0.0, 0.0, 0.0], "rev-vdW-DF2": [0.0, 0.0, -0.5], "optB88-vdW": [0.0, 0.0, -0.3], "spread": [0.0, 0.0, 0.5]}}, "reactions": [{"equation": "MoCl₅ → MoCl₄* + Cl*", "note": "By r²SCAN+rVV10 at 250 °C its product mostly falls back, so its rate rests on the assumed further step, and would be higher if that is quicker, as when its parts move apart on the metal or one of them desorbs.", "vibrations": "from the clean face and estimated", "over_its_transition_state_from_the_bound_molecule": {"log10_prefactor_per_second_at_400_C": 13.2, "arrhenius_activation_energy_eV_at_400_C": {"r²SCAN+rVV10": 0.39, "rev-vdW-DF2": 0.36, "optB88-vdW": 0.34}, "log10_rate_constant_per_second": {"r²SCAN+rVV10": [9.4, 10.3, 10.8], "rev-vdW-DF2": [9.8, 10.5, 11.0], "optB88-vdW": [10.0, 10.7, 11.1], "spread": [0.6, 0.4, 0.3]}}, "log10_reverse_rate_constant_per_second": {"r²SCAN+rVV10": [9.9, 10.5, 10.8], "rev-vdW-DF2": [10.1, 10.7, 11.0], "optB88-vdW": [10.2, 10.7, 11.1], "spread": [0.3, 0.2, 0.3]}, "log10_rate_of_first_reaching_its_product_per_site_per_second": {"r²SCAN+rVV10": [4.1, 4.1, 4.0], "rev-vdW-DF2": [4.1, 4.1, 4.0], "optB88-vdW": [4.1, 4.1, 4.0], "spread": [0.0, 0.0, 0.0]}, "log10_rate_per_site_per_second": {"r²SCAN+rVV10": [-0.4, -0.2, 0.0], "rev-vdW-DF2": [-0.4, -0.1, -0.5], "optB88-vdW": [-0.3, -0.1, -0.3], "spread": [0.1, 0.1, 0.5]}}]}}, "run_times": ["annealing of the layer with the learned potential PET-MAD and D3(BJ), 2 runs (142 to 156 atoms): 558 to 563 s each on 16 vCPUs (AMD EPYC).", "search for the precursor's poses on the layer with the learned potential PET-MAD and D3(BJ), 2 runs (148 to 162 atoms): 877 to 942 s each on 16 vCPUs (AMD EPYC).", "search for the precursor's reaction in the layer with the learned potential PET-MAD and D3(BJ), 3 runs (148 to 162 atoms): 2,789 to 3,436 s each on 16 vCPUs (AMD EPYC).", "r²SCAN+rVV10 relaxation of a molecule in the DFT code, with the learned potential PET-MAD choosing the steps, 2 runs (2 to 6 atoms): 24 to 93 s each on 8 vCPUs (AMD EPYC).", "r²SCAN+rVV10 single point of a molecule in the DFT code, with a search for lower electronic states, 2 runs (2 to 6 atoms): 28 to 97 s each on 8 vCPUs (AMD EPYC).", "r²SCAN+rVV10 relaxation, with the learned potential PET-MAD choosing the steps, 8 runs (148 to 162 atoms): 1,003 to 9,146 s each on 32 vCPUs (AMD EPYC, Intel Xeon).", "anneals by molecular dynamics, and relaxations with a learned potential, and not DFT, 7 runs (148 to 162 atoms): 111 to 212 s each on one shared H100.", "r²SCAN+rVV10 single point, with a search for lower electronic states, 9 runs (148 to 162 atoms): 836 to 3,776 s each on 32 vCPUs (AMD EPYC, Intel Xeon).", "r²SCAN+rVV10 relaxation, with the learned potential PET-MAD choosing the steps, 2 runs (142 to 156 atoms): 114 to 182 s each on 16 vCPUs (AMD EPYC, Intel Xeon).", "r²SCAN+rVV10 single point, with a search for lower electronic states, 2 runs (142 to 156 atoms): 2,277 to 3,555 s each on 16 vCPUs (AMD EPYC, Intel Xeon).", "r²SCAN+rVV10 search for a saddle in the DFT code, with the learned potential PET-MAD choosing the steps, 3 runs (148 to 162 atoms): 1,588 to 4,134 s each on 32 vCPUs (AMD EPYC, Intel Xeon).", "rev-vdW-DF2 single point, with a search for lower electronic states, 2 runs (142 to 156 atoms): 1,914 to 2,086 s each on 16 vCPUs (Intel Xeon).", "optB88-vdW single point, with a search for lower electronic states, 2 runs (142 to 156 atoms): 951 to 1,124 s each on 16 vCPUs (AMD EPYC).", "rev-vdW-DF2 single point of a molecule in the DFT code, with a search for lower electronic states, 2 runs (2 to 6 atoms): 21 to 44 s each on 8 vCPUs (AMD EPYC, Intel Xeon).", "optB88-vdW single point of a molecule in the DFT code, with a search for lower electronic states, 2 runs (2 to 6 atoms): 24 to 38 s each on 8 vCPUs (AMD EPYC).", "rev-vdW-DF2 single point, with a search for lower electronic states, 9 runs (148 to 162 atoms): 386 to 3,225 s each on 32 vCPUs (AMD EPYC, Intel Xeon).", "optB88-vdW single point, with a search for lower electronic states, 9 runs (148 to 162 atoms): 467 to 2,714 s each on 32 vCPUs (AMD EPYC, Intel Xeon)."]}